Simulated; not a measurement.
{"formula": "Ho6Zn23", "space_group": "Fm-3m", "property": "orbital make-up of the electronic states", "method": {"name": "r²SCAN, with Löwdin's projections of the states", "program": "our DFT code", "known_error": "In our tests on 61 crystals, our DFT code and VASP agreed within 0.05 eV on a centre and 1 point on a share nine times in ten, but another choice of orbitals often changes a share by 10 to 60% of itself, and typically moves a centre by 0.1 eV, or by 0.3 for an early metal's d and 0.7 for a metal's p."}, "notes": ["Our DFT code projects the states on free atoms' orbitals, made orthogonal by Löwdin's method, and our own script averages over energy, so counts and shares are approximate.", "A shell's centre is the mean energy of the middle 80% of its filled states, over all its element's atoms, and its marks are the means around their 10% and 90% points. Its count includes its share of the bonds, so a formally empty shell has one too.", "In our tests against measurement (in arXiv:1505.05245 and arXiv:2007.11150), r²SCAN put the d states of Zn and Cd 1.6 to 3.2 eV too high.", "Energies are from the Fermi level, and states are counted down to −17 eV. A shell may have gaps between its marks, so its centre is a mean and needn't be a level. Weight in a distant band can pull a mark far out, and the centre too.", "Densities of states are of both spins, and are converged to about 5%, except beside narrow peaks and in dips. Those at the Fermi level are averaged over about 0.1 eV, so beside a steep edge they take in its tail.", "The d shell of Ho is wide enough to take in part of the neighbours' states, so its weight in the filled states and at the Fermi level can be too high.", "The remaining notes are on the crystal's structure and ground state.", "Ho is calculated as trivalent, with its 4f electrons held in the core, so their moment and levels are left out. Its PAW file is pslibrary's, regenerated with an added f projector that was set by agreement with VASP."], "caution": "Some of these results are doubtful; see the notes after them.", "structure": {"cell": {"a": 12.497}, "sites": [["Ho", "24e", 0.293, 0, 0], ["Zn", "4a", 0, 0, 0], ["Zn", "24d", 0, 0.25, 0.25], ["Zn", "32f", 0.1233, 0.1233, 0.1233], ["Zn", "32f", 0.3281, 0.3281, 0.3281]], "relaxed_in": "r²SCAN", "starting_structure": "a calculated one from the Materials Project"}, "values": {"filled_shells": {"Ho 5d": {"electrons_per_atom": 2.9, "centre_eV": -2.07, "lower_mark_eV": -6.4, "upper_mark_eV": -0.4}, "Zn 3d": {"electrons_per_atom": 10.0, "centre_eV": -7.69, "lower_mark_eV": -8.3, "upper_mark_eV": -7.1}}, "states_at_the_fermi_level_per_eV_per_atom": 0.3, "mean_states_per_eV_per_atom_in_ranges_from_the_fermi_level": {"−1.5 to 0 eV": 0.41, "−0.3 to 0 eV": 0.39, "0 to 0.3 eV": 0.26, "0 to 1.5 eV": 0.37}, "shares_at_the_fermi_level_percent": {"Ho 5d": 51, "Zn 3d": 2, "the rest": 47}, "states_at_the_fermi_level_per_eV_per_atom_of_its_element": {"Ho 5d": 0.74, "Zn 3d": 0.008}}, "ground_state": {"method": "r²SCAN", "program": "our DFT code", "energy_above_hull_meV_per_atom": 17, "magnetic_order_without_4f_moments": "none"}, "notes_on_the_results": {"notes": ["Within 1.5 eV of the Fermi level the density of states, per eV and atom and averaged over about 0.1 eV, is highest (0.61) at +0.85 eV. Within 1.5 eV of the Fermi level it is lowest (0.26) at +0.50 eV.", "The rest of the states lies in shells that aren't named, such as most elements' outer s, or in no orbital, as between the atoms. At the Fermi level it is so large that the named shells are a poor description. Most metals' empty p shells aren't projected on, so their neighbours' counts and shares take in part of that weight."]}, "run_times": {"this_property": ["Our DFT code, r²SCAN single point with density of states (29 atoms, 5×5×5 k-mesh, 9×9×9 k-mesh for the density of states): 43 s on 16 vCPUs (AMD EPYC)."]}}